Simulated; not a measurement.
{"formula": "AgSn2GeAs4", "space_group": "I-42m", "property": "optical response and colour of a metal", "method": {"name": "r²SCAN+rVV10", "program": "dft", "known_error": "In our tests on 21 metals, its reflectance near 633 nm missed the measured one by 4 percentage points in the median, but by 19 to 28 in copper, TiN and AuAl₂, and in an earlier test by 38 in VN."}, "notes": ["The spectrum is that of independent particles, without local fields or spin–orbit coupling. The free electrons' damping isn't calculated, but taken as 0.1 eV. The transitions between bands are smeared by 0.1 eV, and their lifetimes, which would smooth peaks and dips, are left out.", "A reflectance is a flat surface's at normal incidence, and the colour is that of its mirror reflection in daylight. They and ε are means over polarisations. The film is free-standing and has that mean ε, and the sunlight is AM1.5G. The sphere is far smaller than the wavelength, and a value for a range is a mean over photon energy. The dip is the lowest clear local minimum from 390 to 750 nm, and its place is only rough.", "The lowest plasmon is taken as the first energy at which ε₁ rises through zero with an ε₂ under 2, or under 5 if that zero is sharp. The strongest peak of energy loss can lie far higher."], "values": {"unscreened_plasma_energy_of_free_electrons_eV": 3.33, "least_unscreened_plasma_energy_over_polarisations_eV": 2.88, "polarisation_of_plasmon_and_onset": "across c", "lowest_plasmon_eV": 1.09, "interband_onset_eV": null, "width_of_clear_window_above_plasmon_eV": 0.0, "reflectance_percent": {"450 nm": 38, "550 nm": 42, "633 nm": 39, "650 nm": 39}, "permittivity_at_633_nm": {"ε1": 13, "ε2": 11}, "dip_in_reflectance": {"wavelength_nm": 440, "reflectance_percent": 37}, "interband_ε2": {"0.5 eV": 10, "0.75 eV": 11, "1 eV": 3.6, "1.25 eV": 1.5, "1.5 eV": 3.7, "2 eV": 11, "3 eV": 12, "5 eV": 10}, "colour_CIELAB": {"L*": 70, "a*": -2, "b*": 2, "C*": 3}, "sunlight_absorbed_by_an_opaque_piece_percent": 61, "daylight_through_a_10_nm_film_percent": 33, "width_of_hyperbolic_range_eV": 0.0, "absorption_of_a_small_sphere_in_water_um2_per_um3": {"400 to 700 nm": 9.8, "700 to 1350 nm": 6.9}, "mean_interband_ε2_from_800_to_2500_nm": 5.8}, "structure": {"cell": {"a": 6.105, "c": 11.553}, "sites": [["Ag", "2a", 0, 0, 0], ["Sn", "4d", 0, 0.5, 0.25], ["Ge", "2b", 0, 0, 0.5], ["As", "8i", 0.2416, 0.2416, 0.3861]], "relaxed_in": "r²SCAN+rVV10", "starting_structure": "a calculated one from the Alexandria database"}, "ground_state": {"method": "r²SCAN+rVV10", "program": "dft", "energy_above_hull_meV_per_atom": 101, "magnetic_order": "none"}, "notes_on_the_results": {"notes": ["The free electrons' plasma energy is 3.33 eV (3.5 across c and 2.9 along c). The plasmon is given for light polarised across c, where the crystal conducts best. With the transitions between bands, the lowest plasmon lies at 1.09 eV, where that polarisation's ε₁ rises through zero and ε₂, with the free electrons' part, is 2.9. With such a loss a zero counts only if its width is under a fifth of its energy, and this one's width is 0.14 eV, which depends on the assumed damping. By axis, the lowest plasmons are: 1.09 eV across c and 1.07 eV along c.", "Up to 8 eV, the mean ε₂ of the transitions between bands has local peaks of 13 at 2.2 eV, 16 at 3.6 eV and 15 at 4.4 eV. For light polarised across c, the ε₂ of the transitions between bands is already over 1 at 0.3 eV, the lowest energy that is looked at, so no onset is given. It is over 1 at the plasmon, so no clear window, in which it would stay under 1, opens there.", "At 633 nm, depending on the polarisation, it reflects 41% across c and 35% along c, a contrast of 6 points.", "Between 0.5 and 5 eV, a small sphere of it in water absorbs with its most prominent peak at 1.03 eV, where its cross-section for each volume is 25 μm² per μm³ and ε is −2.6 + 4.2i for the polarisation that absorbs most. By 5 eV that cross-section has risen further, to 52. The sphere's plasmon needs ε₁ near −3.5 and a small ε₂.", "From 3.84 eV to 4.12 eV, ε₁ is negative for one polarisation and positive for another. But to count as hyperbolic it has to be larger in size than ε₂ in both, and no such range is 0.05 eV wide. Within that stretch it comes nearest at 4.05 eV, where ε is 1.2 + 13i across c and −1.1 + 11i along c."]}, "run_times": {"this_property": ["r²SCAN+rVV10 single point with independent-particle optics (8 atoms, 288 k-points, 144-point k-mesh for the optics, 122 bands, k·p interpolation between the k-points): 2.4 min on 4 vCPUs (Intel Xeon)."]}}